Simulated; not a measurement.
{"formula": "Cs2Ti(IO3)6", "space_group": "R-3", "property": "effective masses", "method": {"name": "r²SCAN without spin–orbit coupling or phonons, as the bare bands' conductivity masses, averaged over each edge's carriers at 300 K", "program": "The DFT code and BoltzTraP2 26.3.1"}, "notes": ["A carrier's mass is the harmonic mean over directions.", "The distance to the next band is the least at one k-point, among the states within 0.1 eV of the edge.", "Coordinates of k are in the reciprocal axes of the conventional cell.", "The remaining notes are on the crystal's structure and ground state.", "In a wide-gap oxide of Ti, V, Nb, Ta, Mo or W, the gap in r²SCAN is typically 0 to 15% below the measured edge of absorption, by our tests."], "caution": "Some of these results are doubtful; see the notes after them.", "values": {"electron_mass_mₑ": 7.3, "electron_masses_by_direction_mₑ": {"in the ab plane": 6.4, "along c": 9.8}, "electron_density_of_states_mass_mₑ": 9.5, "effective_density_of_conduction_states_at_300_K_per_cm3": 7.3e+20, "conduction_bottom_at": "zone-boundary point k = (0.5, 0.5, 0)", "distance_to_the_next_conduction_band_eV": 0.0, "hole_mass_mₑ": 4.8, "hole_masses_by_direction_mₑ": {"in the ab plane": 5.7, "along c": 3.6}, "hole_density_of_states_mass_mₑ": 4.6, "effective_density_of_valence_states_at_300_K_per_cm3": 2.5e+20, "valence_top_at": "Γ", "distance_to_the_next_valence_band_eV": 0.14}, "structure": {"cell": {"a": 11.715, "c": 11.699}, "sites": [["Cs", "6c", 0, 0, 0.3364], ["Ti", "3a", 0, 0, 0], ["I", "18f", 0.0244, 0.4061, 0.7741], ["O", "18f", 0.0359, 0.5736, 0.3623], ["O", "18f", 0.0468, 0.1492, 0.1016], ["O", "18f", 0.0554, 0.535, 0.1311]], "relaxed_in": "r²SCAN", "starting_structure": "a measured one from the Crystallography Open Database"}, "ground_state": {"method": "r²SCAN", "program": "dft", "energy_above_hull_meV_per_atom": 0, "magnetic_order": "none"}, "notes_on_the_results": {"on_the_method": {"known_error": "We have no test on bands as narrow as its electrons' and holes', whose masses depend strongly on the functional, and whose real carriers often hop as small polarons."}}, "run_times": {"this_property": ["r²SCAN single point with band energies, 5 runs (27 atoms, 3×3×3 k-mesh): from 11 s (bands at 26 k-points) to 43 s (bands at 320 k-points) on 16 vCPUs (AMD EPYC), summing to 1.9 min.", "BoltzTraP2, band interpolation and Boltzmann transport (27 atoms, 9 bands, 240 irreducible k-points): 6 s on 4 vCPUs (AMD EPYC).", "Together these used 31 vCPU-minutes."]}}